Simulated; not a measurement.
{"formula": "UNpIr6", "space_group": "P4/mmm", "property": "Mössbauer parameters", "of": {"nucleus": "193Ir"}, "method": {"name": "r²SCAN", "program": "our DFT code", "known_error": "In our tests its isomer shifts missed 7 measured ones by 0.12 mm/s on average, of a range of 2.5, but none was in an alloy."}, "notes": ["The parameters are for atoms at rest. They are calculated with harder PAW data than usual. Velocities are for the γ ray of 73 keV. The splitting has the sign of eQVzz, for the ground level's tabulated quadrupole moment Q of +751 mb (Stone, IAEA, INDC(NDS)-0833, 2021). A site's number counts its element's sites in the structure's order.", "The hyperfine field rests on the calculated magnetic order, leaves out its orbital and dipolar parts, which can be as large, and isn't given as a value. It has hardly been tested at this nucleus, and may be several times off.", "The isomer shift is against Ir metal, from the density at the nucleus by a straight line that is fitted to the measured shifts of 7 sites. So few sites make the known error itself unsure, and five of them are complex ions, which we calculated in salts of our own choice. We have compared this nucleus's splitting with measurement in only one oxide, where they agreed.", "Spin–orbit coupling is left out, which can move the gradients at and beside U, Np and Ir. In our tests it moved some heavy elements' by next to nothing, and Bi's in Bi₂Se₃ by over half.", "The gradients are those of the magnetic state, whose order, uneven filling of the orbitals or slight distortion can give a site a gradient or an asymmetry that the structure's symmetry forbids.", "In our repeats, our DFT code's and VASP's largest splittings of this nucleus differed by over a quarter in 8 of 34 crystals.", "A range runs over a site's atoms, which the magnetic state makes differ.", "The remaining notes are on the crystal's structure and ground state.", "A partly filled 5f shell has several states in r²SCAN, and a calculation can end in one that is up to 0.1 eV per atom above the lowest, with another gap and another ranking of the magnetic orders. In our tests, r²SCAN's volumes for metals with moments on uranium, plutonium or americium ran from 6% too small to 15% too large.", "The ground state's moments on neptunium are the spins alone, without the orbital moments that spin–orbit coupling brings. The real moments on neptunium, and their order, may be quite different, and in many such metals they vanish.", "DFT can miss strong correlation in the 5f bands of uranium and neptunium, so the real states at the Fermi level may be quite different.", "r²SCAN can give a metal moments that are too large, or that the real one lacks, and can choose the wrong order."], "caution": "Some of these results are doubtful; see the notes after them.", "structure": {"cell": {"a": 4.036, "c": 8.096}, "sites": [["U", "1a", 0, 0, 0], ["Np", "1b", 0, 0, 0.5], ["Ir", "1c", 0.5, 0.5, 0], ["Ir", "1d", 0.5, 0.5, 0.5], ["Ir", "4i", 0, 0.5, 0.2412]], "relaxed_in": "r²SCAN", "starting_structure": "a calculated one from the Alexandria database"}, "values": {"sites": {"Ir1": {"isomer_shift_mm_per_s": 0.81, "contact_hyperfine_field_T": null}, "Ir2": {"isomer_shift_mm_per_s": 0.46, "contact_hyperfine_field_T": null}, "Ir3": {"isomer_shift_mm_per_s": 0.66, "contact_hyperfine_field_T": null}}, "mean_isomer_shift_mm_per_s": 0.65}, "ground_state": {"method": "r²SCAN", "program": "our DFT code", "energy_above_hull_meV_per_atom": 0, "magnetic_order": "antiferromagnetic"}, "notes_on_the_results": {"notes": ["At Ir1 the calculation gives a contact hyperfine field of zero.", "At Ir2, a coarser mesh of k-points changes the quadrupole splitting by 0.20 mm/s.", "At Ir2 the calculation gives a contact hyperfine field of zero.", "At Ir3, a coarser mesh of k-points changes the quadrupole splitting by 0.18 mm/s.", "At Ir3 the calculation gives a contact hyperfine field of size 0.0 to 1.7 T.", "By Löwdin's projections, Ir1's d orbitals hold 7.78 electrons, and dxy + dx²−y² − (dxz + dyz)/2 − dz² is +0.01, with z along the axis of Vzz; Ir2's d orbitals hold 7.88 electrons, and dxy + dx²−y² − (dxz + dyz)/2 − dz² is +0.06, with z along the axis of Vzz; Ir3's d orbitals hold 7.82 electrons, and dxy + dx²−y² − (dxz + dyz)/2 − dz² is +0.04, with z along the axis of Vzz. These counts move charge from anions to cations, so they compare only between sites with like neighbours, and to about 0.03 electron. A positive imbalance makes Vzz more positive, but uneven p orbitals, which aren't counted, often outweigh it."]}, "run_times": {"this_property": ["Our DFT code, r²SCAN single point with electric field gradients (16 atoms, 720 k-points, spin-polarised, 800 eV cutoff): 2.5 min on 32 vCPUs (AMD EPYC).", "Our DFT code, r²SCAN single point with electric field gradients (16 atoms, 350 k-points, spin-polarised, 800 eV cutoff): 2.4 min on 16 vCPUs (AMD EPYC).", "Our DFT code, r²SCAN single point (16 atoms, 360 k-points, spin-polarised): 57 s on 16 vCPUs (AMD EPYC).", "Together these used 2.2 vCPU-hours."]}}